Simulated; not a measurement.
{"property": "formation energy and charge levels of a defect in a 2D semiconductor or insulator", "host": "monolayer SnS (puckered)", "formula": "SnS", "defect": "an adatom of K", "symbol": "K_ad", "series": ["Adatoms on monolayer SnS, with what is put in changing", "Monolayers with K as an adatom, with the host changing"], "method": "Plane-wave PAW DFT in our DFT code, on a free-standing monolayer that repeats only in its plane, with no symmetry and no vibrations. r²SCAN+rVV10 made 81 rough relaxations in a cell of 48 sites at one k-point, from different sites, remade bonds, random moves and net spins, and from the lowest neutral shapes among 120 relaxations in a learned potential. The search had no starts from the learned potential PET-MAD. In 3,051 other cases its starts gave a neutral form over 0.1 eV (4% of a typical gap) below the other first starts' in 1.0%, and such a form of another defect in 2.4%. That test covered only neutral states. r²SCAN+rVV10 relaxed the lowest few at each charge in the main cell of 100 sites at Γ, and HSE06, which has no dispersion here, relaxed the lowest few of those, and each charge's shape at the next. r²SCAN+rVV10 also tried HSE06's lowest. rev-vdW-DF2 relaxed only r²SCAN+rVV10's lowest, or failing that HSE06's. Each of these three functionals has its own lattice, which is held. Forces were brought under 0.025 eV/Å. The charges from −2 to +2 were tried. The screened hybrid is a single point on HSE06's structure. It is r²SCAN with a share of exact exchange that follows the sheet's calculated screening, from 10% at short range to 100% at long range. Spin–orbit coupling is only in the values that name it, which are single points with any moment along the normal. Each listed charge's lowest state in the main cell was tested by our DFT code's search for lower electronic states. A charged cell is corrected to a lone defect by our own form of the dielectric-slab correction (after Komsa and others, Phys. Rev. X 4, 031044), with r²SCAN+rVV10's static polarisabilities and the far atoms' potentials.", "lab_check_and_known_error": "This kind missed its lab check for levels, sites and ionisation energies, and passed it for the type of doping. The levels were measured by tunnelling in Mo and W dichalcogenides on substrates, while these sheets are free, and are themselves uncertain by 0.1 to 0.35 eV. With spin–orbit shifts added, HSE06's one-electron levels missed 21 measured depths by 0.30 eV on average (14% of the gap, against a mark of 10%), mostly by being shallower, and ordered 87% of clearly different pairs rightly. Its charge transition levels missed 12 by 0.29 eV (15%), the screened hybrid's by 0.27 (14%), and both ordered only 55% rightly. HSE06 had the measured type of doping in 24 of 26 cases, and the site, shape or spin in 10 of 14, some of them measured on thicker crystals, and two hosts' ionisation energies missed by 3% on average. Before doubtful measurements were set aside those were 25 of 29, 10 of 15 and, for three hosts, 6%. No formation energy was checked against a measurement. In r²SCAN+rVV10, and mostly in Mo and W dichalcogenides, a cell about twice as large moved formation energies and levels by 0.02 eV on average (under 1% of the mean energy or gap), though a shallow carrier's can move by 0.2. In that functional VASP repeated 49 formation energies to 0.02 eV on average (0.7% of their mean size), and 99 levels to under 0.01 eV (0.3% of the gap). In 59 cases from across this kind, a search with three times the starts found an HSE06 state that was over 0.1 eV lower (4% of a typical gap) at 10 of 195 charges, by up to 0.85 eV, though at none in a Mo or W dichalcogenide.", "definitions": "A defect counts as named while its guests stay near their sites and no other atom leaves its own by most of a bond. Other defects of the same atoms, such as swaps, weren't searched in full. Charge transition levels are thermodynamic, between the lowest shapes and spins found at each charge, and include the weakly screened energy of charging a sheet in vacuum. Of the band gaps, only the screened hybrid's and G₀W₀'s have that energy too, so a level just beyond another method's edge (a negative depth) can be inside a free sheet's gap. The screened hybrid's depths can be a few tenths of an eV too large, as its gap is mostly wider than G₀W₀'s and lacks spin–orbit coupling. A substrate or a dielectric would narrow the gap, and make donors and acceptors shallower. A carrier spreads over the cell if its mean weight on the outer half of the atoms is over 60% of that on all. A charge that is only such a carrier isn't counted, and a method that doesn't hold a charge has no value for its levels. A defect that is positive at mid-gap acts as a donor, and one that is negative as an acceptor, while a neutral one may still be a deep trap. There two charges are given where a level lies within 0.1 eV, and a neutral defect's spread carrier counts as given up. The screening length is 2π times the in-plane polarisability. One-electron levels are Kohn–Sham eigenvalues above that method's valence band, aligned by the far atoms with no charge correction. They're among the ten bands on either side of the last filled one, less those that spread over the cell. Without spin or spin–orbit coupling each holds two electrons. HSE06's solid reservoirs have r²SCAN+rVV10's cells, which are scaled to its own minimum unless they hold layers, chains or molecules. In a limit that is rich in one of the host's elements, the monolayer sets the other's, and no further compound is considered. A method in which the monolayer is unstable against its elements has no such limits. Heights count from the bent sheet, and nearest atoms are in Å from the defect's middle, with z along the normal. Moments are Hirshfeld's. A small v is a vacancy.", "notes": ["K_ad(0) is counted, in r²SCAN+rVV10 and the runs that start from it, with another shape. There: One K lies 2.48 Å beyond the sheet's outer plane of atoms, with 1 S at 3.03 Å and 4 Sn at 3.67 (×2) and 4.07 (×2) Å.", "At the charge +2, r²SCAN+rVV10 didn't hold a further hole at the defect.", "At the charge -1, HSE06 didn't hold a further electron at the defect.", "At the charge -2, r²SCAN+rVV10 didn't hold a further electron at the defect."], "host_values": {"lattice_constants_Å": {"HSE06": [3.965, 4.439], "r²SCAN+rVV10": [3.959, 4.353], "rev-vdW-DF2": [4.053, 4.243]}, "bonds_in_HSE06_Å": {"Sn–S": [2.57, 2.66]}, "band_gap_eV": {"HSE06": 2.23, "screened hybrid": 3.08, "r²SCAN+rVV10": 1.87, "rev-vdW-DF2": 1.51, "r²SCAN+rVV10 with spin–orbit coupling": 1.79, "G₀W₀ from r²SCAN, on HSE06's structure": 3.07}, "valence_band_from_the_vacuum_eV": {"HSE06": -5.21, "screened hybrid": -5.67, "r²SCAN+rVV10": -4.95, "rev-vdW-DF2": -4.79, "r²SCAN+rVV10 with spin–orbit coupling": -4.96}, "static_screening_length_in_r²SCAN+rVV10_Å": 79.6, "carriers_trapped_by_the_perfect_sheet": {"about": "In the same cells and methods, the sheet with no defect was searched for a pair of holes or of electrons that traps itself, from joined atoms and broken bonds, and in HSE06 for a single carrier, from a few distortions. A positive depth means that they are lower trapped than in the band, and a negative one that the state is metastable. No barrier to trapping was calculated, and none of this was checked against a measurement.", "states": [{"carriers": "an electron", "structure_in_HSE06": "Of the host's atoms, these have drawn together: S–Sn from 3.37 to 2.67 Å. Of the host's atoms, these have drawn apart: S–Sn from 2.66 to 3.12 Å, S–Sn from 2.66 to 3.15 Å and S–Sn from 2.66 to 3.26 Å. The sheet bends by 0.3 Å across the cell. The largest moment is 0.31 μB, on Sn.", "transition": "(0/-1)", "below_the_conduction_band_eV": {"HSE06": -0.44, "screened hybrid": -0.01}}, {"carriers": "two electrons", "structure_in_HSE06": "Of the host's atoms, these have drawn together: S–Sn from 3.37 to 2.61 Å, S–Sn from 3.37 to 2.69 Å, S–Sn from 3.37 to 2.75 Å and Sn–Sn from 4.16 to 3.01 Å. Of the host's atoms, these have drawn apart: S–Sn from 2.66 to 3.18 Å, S–Sn from 2.66 to 3.24 Å and S–Sn from 2.66 to 3.52 Å. The sheet bends by 0.4 Å across the cell.", "transition": "(0/-2)", "below_the_conduction_band_eV": {"HSE06": -0.16, "screened hybrid": 0.28, "r²SCAN+rVV10": -0.3}}, {"carriers": "a hole", "structure_in_HSE06": "No bond is made or broken. The sheet bends by 0.2 Å across the cell. The largest moment is 0.32 μB, on Sn.", "transition": "(+1/0)", "above_the_valence_band_eV": {"HSE06": -0.15, "screened hybrid": 0.23}}, {"carriers": "two holes", "structure_in_HSE06": "Of the host's atoms, these have drawn together: S–Sn from 3.37 to 2.60 Å (×2). Of the host's atoms, these have drawn apart: S–Sn from 2.66 to 3.47 Å (×2). The sheet bends by 0.5 Å across the cell.", "transition": "(+2/0)", "above_the_valence_band_eV": {"HSE06": -0.08, "screened hybrid": 0.26, "r²SCAN+rVV10": -0.36}}]}, "formation_energy_eV_per_formula_unit": {"HSE06": -0.82, "r²SCAN+rVV10": -0.77, "rev-vdW-DF2": -0.83}}, "formation_energy_when_neutral_eV": {"caution": "Some of these results are doubtful; see the notes after them.", "from bcc K": {"HSE06": -0.05, "r²SCAN+rVV10": -0.24, "rev-vdW-DF2": -0.27}, "notes_on_the_results": {"caution": ["A carrier spreads over the cell, so this value depends on the cell's size. In r²SCAN+rVV10 it moves by +0.06 eV from Γ to the zone's boundary. At the charge 0, r²SCAN+rVV10 has another shape or spin than HSE06, and rev-vdW-DF2 starts from that."]}}, "energy_released_as_the_free_neutral_atom_joins_the_sheet_eV": {"HSE06": 0.89, "r²SCAN+rVV10": 1.15, "rev-vdW-DF2": 1.1}, "charge_with_the_Fermi_level_at_mid_gap": {"HSE06": "+1", "screened hybrid": "+1", "r²SCAN+rVV10": "+1", "rev-vdW-DF2": "+1"}, "charges_stable_within_the_gap": {"HSE06": [1, 0], "screened hybrid": [1, 0]}, "charge_transition_levels": [{"transition": "(+1/0)", "caution": "Some of these results are doubtful; see the notes after them.", "from_the_vacuum_eV": {"HSE06": -3.31, "screened hybrid": -3.24, "r²SCAN+rVV10": -3.37, "rev-vdW-DF2": -3.63, "r²SCAN+rVV10 with spin–orbit coupling": -3.39}, "above_the_valence_band_eV": {"HSE06": 1.91, "screened hybrid": 2.43, "r²SCAN+rVV10": 1.59, "rev-vdW-DF2": 1.16, "r²SCAN+rVV10 with spin–orbit coupling": 1.57}, "below_the_conduction_band_eV": {"HSE06": 0.33, "screened hybrid": 0.65, "r²SCAN+rVV10": 0.28, "rev-vdW-DF2": 0.34, "r²SCAN+rVV10 with spin–orbit coupling": 0.21}, "notes_on_the_results": {"caution": ["A carrier spreads over the cell, so this is a shallow, band-like level whose depth is mostly set by the cell's size, above all in the screened hybrid. In r²SCAN+rVV10 it moves by +0.06 eV from Γ to the zone's boundary. At the charge 0, r²SCAN+rVV10 has another shape or spin than HSE06, and rev-vdW-DF2 starts from that."]}}], "agreement_of_the_methods": "HSE06, r²SCAN+rVV10 and rev-vdW-DF2 agree on the sign of the formation energy from the elements, and span 0.22 eV, or 81% of the largest. HSE06, screened hybrid, r²SCAN+rVV10 and rev-vdW-DF2 agree on its charge at mid-gap. From the vacuum, the 4 functionals' (+1/0) levels span 0.39 eV, or 17% of HSE06's gap.", "states": [{"charge": 1, "method": "HSE06", "net_spin_μB": 0, "structure": "One K lies 2.30 Å beyond the sheet's outer plane of atoms, with 2 S at 3.27 Å and 2 Sn at 3.46 and 3.48 Å.", "Bader_charges_e": ["K +0.88"], "one_electron_levels_in_the_gap_eV": {"HSE06": [], "r²SCAN+rVV10 with spin–orbit coupling": []}, "charge_correction_eV": 0.72, "nearest_atoms": ["K 0.00 0.00 3.83", "S 1.93 0.55 1.25", "S -1.94 0.55 1.25", "Sn 0.00 -2.51 1.45", "Sn -0.01 2.47 1.37"], "next_states_found": [{"higher_by_eV": {"HSE06": 0.04}, "net_spin_μB": 0, "structure": "One K lies 2.48 Å beyond the sheet's outer plane of atoms, with 1 S at 3.06 Å and 2 Sn at 3.64 Å."}]}, {"charge": 0, "method": "HSE06", "net_spin_μB": 1, "structure": "One K lies 2.20 Å beyond the sheet's outer plane of atoms, with 2 S at 3.19 Å and 2 Sn at 3.40 and 3.42 Å.", "Bader_charges_e": ["K +0.86"], "electrons_spread_over_the_cell": 1, "one_electron_levels_in_the_gap_eV": {"HSE06": [], "r²SCAN+rVV10 with spin–orbit coupling": ["1.69: filled"]}, "nearest_atoms": ["K 0.00 0.00 3.67", "S 1.93 0.49 1.18", "S -1.94 0.48 1.18", "Sn -0.01 -2.51 1.37", "Sn -0.01 2.48 1.31"], "next_states_found": [{"higher_by_eV": {"HSE06": 0.04}, "net_spin_μB": 1, "structure": "One K lies 2.39 Å beyond the sheet's outer plane of atoms, with 1 S at 3.01 Å and 2 Sn at 3.57 and 3.60 Å."}]}], "lowest_neutral_shapes_of_the_search": [{"method": "r²SCAN+rVV10, roughly, in the small cell", "above_the_lowest_eV": 0.0, "net_spin_μB": 1, "structure": "One K lies 2.52 Å beyond the sheet's outer plane of atoms, with 1 S at 3.05 Å and 4 Sn at 3.67, 3.69, 4.06 and 4.09 Å."}, {"method": "r²SCAN+rVV10, roughly, in the small cell", "above_the_lowest_eV": 0.04, "net_spin_μB": 1, "structure": "One K lies 2.38 Å beyond the sheet's outer plane of atoms, in a hollow, with 2 S at 3.31 and 3.33 Å and 2 Sn at 3.39 and 3.41 Å."}], "run_times": ["r²SCAN+rVV10 single point in our DFT code (48 atoms): 20 s on 4 vCPUs (AMD EPYC).", "r²SCAN+rVV10 rough relaxations of the search, up to eight in turn, in our DFT code, 14 runs (49 atoms): 240 to 2,906 s each on 4 vCPUs (AMD EPYC 9755).", "relaxations with a learned potential, and not DFT (49 atoms): 7 s on one shared H100.", "r²SCAN+rVV10 single point in our DFT code, 4 runs (100 to 101 atoms): 27 to 136 s each on 16 vCPUs (AMD EPYC, AMD EPYC 9755, Intel Xeon 6975P-C).", "r²SCAN+rVV10 relaxation in our DFT code, 11 runs (101 atoms): 98 to 2,191 s each on 16 vCPUs (AMD EPYC 9755, Intel Xeon 6975P-C).", "HSE06 single point in our DFT code (100 atoms): 14 s on one H100.", "HSE06 relaxation in our DFT code, 8 runs (101 atoms): 13 to 40 s each on one H100.", "HSE06 search for a lower electronic state in our DFT code, 4 runs (101 atoms): 29 to 35 s each on one H100.", "r²SCAN+rVV10 search for a lower electronic state in our DFT code, 4 runs (101 atoms): 192 to 501 s each on 16 vCPUs (AMD EPYC 9755, Intel Xeon Platinum 8259CL).", "screened hybrid single point in our DFT code (100 atoms): 29 s on one H100.", "screened hybrid single point with a search for a lower electronic state in our DFT code, 2 runs (101 atoms): 40 to 86 s each on one H100.", "rev-vdW-DF2 single point in our DFT code (100 atoms): 29 s on 16 vCPUs (AMD EPYC).", "rev-vdW-DF2 relaxation with a search for a lower electronic state in our DFT code, 2 runs (101 atoms): 176 to 391 s each on 16 vCPUs (AMD EPYC 9755, Intel Xeon Platinum 8259CL).", "r²SCAN+rVV10 spin–orbit single point in our DFT code (100 atoms): 15 s on one H200.", "r²SCAN+rVV10 spin–orbit single point with a search for a lower electronic state in our DFT code, 2 runs (101 atoms): 12 to 26 s each on one H100."]}